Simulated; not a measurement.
{"formula": "Pb3O4", "space_group": "P4_2/mbc", "property": "relaxed structure and ground state", "method": {"name": "BLYP", "program": "dft", "in_general": "The crystal is relaxed with density functional theory in a plane-wave PAW code, using BLYP, a GGA functional, with spin. DFT starts from a learned potential's guess (PET-MAD or PET-OMat) where that lies near the starting structure, and from the starting structure too where the guess goes far. A few collinear magnetic orders are tried wherever a moment survives, and the relaxation keeps the starting symmetry unless such an order lowers it. All this is at 0 K, for perfectly ordered crystals, without zero-point energy, spin–orbit coupling, a Hubbard U or long-range dispersion forces.", "caveats": ["Spin–orbit coupling, which is left out, may narrow or close this gap. In our tests on 186 insulators with lead, pooled over methods from PBE and r²SCAN to hybrids and G₀W₀, it took 0.3 eV off the gap in the median, and up to 1.4."]}, "values": {"volume_Å3_per_atom": 21.02, "density_g_per_cm3": 7.74, "formation_energy_eV_per_atom": -1.089, "band_gap_eV": 1.04, "least_direct_gap_eV": 1.09, "magnetic_order": "none"}, "structure": {"cell": {"a": 9.24, "c": 6.893}, "sites": [["Pb", "4d", 0, 0.5, 0.25], ["Pb", "8h", 0.1499, 0.1708, 0], ["O", "8g", 0.3303, 0.8303, 0.25], ["O", "8h", 0.0947, 0.6304, 0]], "relaxed_in": "BLYP", "starting_structure": "a measured one from the Crystallography Open Database", "before_relaxation": {"space_group": "P4_2/mbc", "cell": {"a": 8.811, "c": 6.563}, "sites": [["Pb", "4d", 0, 0.5, 0.25], ["Pb", "8h", 0.14, 0.163, 0], ["O", "8g", 0.329, 0.829, 0.25], ["O", "8h", 0.096, 0.637, 0]]}}, "measured": ["Measured at 293 K: a = 8.811 Å and c = 6.563 Å (Gavarri and Weigel, Journal of Solid State Chemistry, 1975; COD 9012124). The relaxed volume is 15.5% larger. In the measured cell, the relaxed fractional coordinates put every atom within 0.12 Å of its measured place."], "notes_on_the_results": {"notes": ["Relaxed Pb₃O₄: space group P4_2/mbc, 28 atoms in the primitive cell, 21.02 Å³ per atom, 7.74 g/cm³", "Neighbours: Pb1 has 6 O (2 at 2.22 and 4 at 2.28 Å) [PbO₆ octahedron, angles 82 to 100°]. Pb2 has 4 O (2 at 2.27, 1 at 2.39 and 1 at 2.91 Å) [PbO₃ trigonal pyramid]. O1 has 3 Pb (1 at 2.22 and 2 at 2.27 Å). O2 has 4 Pb (2 at 2.28, 1 at 2.39 and 1 at 2.91 Å). The shortest Pb–Pb distance is 3.45 Å.", "Formation energy: −1.089 eV per atom, from fcc Pb (space group Fm-3m) and O₂ molecules.", "Magnetism: no moments survive from a start with parallel spins.", "Band gap (BLYP): 1.04 eV, indirect, from M to Γ. The least direct gap is 1.09 eV, at Γ. Spin–orbit coupling, which is left out, may narrow or close this gap. In our tests on 186 insulators with lead, pooled over methods from PBE and r²SCAN to hybrids and G₀W₀, it took 0.3 eV off the gap in the median, and up to 1.4."]}, "run_times": {"this_calculation": ["BLYP single point, 2 runs (28 atoms): 34 s (72 k-points) and 56 s (16 k-points, spin-polarised) on 4 vCPUs (Intel Xeon).", "BLYP relaxation (28 atoms, 16 k-points, 7 steps): 63 s on 4 vCPUs (Intel Xeon).", "BLYP single point with band energies (28 atoms, 16 k-points, bands at 28 k-points): 8 s on 16 vCPUs (AMD EPYC).", "BLYP single point with band energies (28 atoms, 16 k-points, bands at 6 k-points): 20 s on 4 vCPUs (Intel Xeon).", "Together these used 14 vCPU-minutes."]}}